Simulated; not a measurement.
{"formula": "AgIn2PSe2", "space_group": "I-4m2", "property": "a calculation that gave no result", "of": {"calculation": "the electrons' response", "settings": {"functional": "hse06"}}, "method": {"name": "the electrons' response in HSE06, for the crystal as relaxed in r²SCAN+rVV10", "program": "dft"}, "notes": ["The remaining notes are on the crystal's structure and ground state.", "r²SCAN+rVV10 puts Cu's and Ag's filled d levels too high, so such a compound's gap is typically 0.6 to 1.1 eV too narrow, and can close."], "structure": {"cell": {"a": 4.181, "c": 18.456}, "sites": [["Ag", "2a", 0, 0, 0], ["In", "4e", 0, 0, 0.329], ["P", "2c", 0, 0.5, 0.25], ["Se", "4f", 0, 0.5, 0.5865]], "relaxed_in": "r²SCAN+rVV10", "starting_structure": "a calculated one, made by putting other elements into a structure from the Materials Project or the Crystallography Open Database and relaxing it with the learned potential PET-OMat"}, "ground_state": {"method": "r²SCAN+rVV10", "program": "dft", "energy_above_hull_meV_per_atom": 16, "magnetic_order": "none"}, "notes_on_the_results": {"notes": ["It was stopped before it finished."]}, "run_times": {"this_calculation": ["HSE06 single point (6 atoms, 64 k-points): 5.1 min on 16 vCPUs (AMD EPYC).", "HSE06 DFPT permittivity and Born charges with their ground state (6 atoms, 64 k-points): 15 min on 16 vCPUs (AMD EPYC).", "HSE06 DFPT permittivity and Born charges with their ground state, unfinished (6 atoms, 243 k-points): 5.0 h on 16 vCPUs (AMD EPYC).", "Together these used 85 vCPU-hours."]}}